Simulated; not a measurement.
{"formula": "TlUO2(HSeO3)(SeO3)", "space_group": "P2_1/c", "property": "refractive index and optical absorption", "method": {"name": "r²SCAN by independent particles, moved to HSE06's gap, without excitons, local fields, phonons or spin–orbit coupling", "program": "dft", "known_error": "In our tests on 54 crystals with direct gaps over 1.2 eV, it missed the refractive index measured below the gap by 3% on average, while Abbe numbers were about a quarter too high, and absorption near the edge was often only half the measured."}, "notes": ["The onsets share the error of HSE06's gap.", "Coordinates of k are in the reciprocal axes of the conventional cell.", "The remaining notes are on the crystal's structure and ground state.", "Where empty 5f levels set the gap, that in r²SCAN can be far narrower than a hybrid functional's, and we haven't tested it against measurement.", "With spin–orbit coupling a gap in r²SCAN is usually too narrow, so it needn't be nearer the real one than the gap without."], "caution": "Some of these results are doubtful; see the notes after them.", "values": {"refractive_index_at_long_wavelengths": 1.87, "electronic_permittivity": 3.48, "refractive_index_at_589_nm": 1.91, "refractive_index_at_589_nm_by_polarisation": {"at 15° from c": 1.86, "at 22° from a": 1.91, "along b": 1.96}, "birefringence_at_long_wavelengths": 0.077, "birefringence_at_589_nm": 0.091, "abbe_number": 26, "onset_of_direct_absorption_at_1_per_μm_eV": 3.86, "onset_above_band_gap_eV": 0.01, "onset_of_direct_absorption_at_10_per_μm_eV": 4.18, "direct_absorption_at_589_nm_per_μm": 0, "efficiency_of_an_ideal_solar_cell_0.5_μm_thick_by_direct_absorption_percent": 0.1}, "structure": {"cell": {"a": 8.458, "b": 10.281, "c": 12.395, "beta": 126.98}, "sites": [["Tl", "4e", 0.232, 0.0559, 0.453], ["U", "4e", 0.3098, 0.7106, 0.6849], ["H", "4e", 0.0866, 0.1502, 0.8278], ["Se", "4e", 0.2115, 0.1222, 0.0961], ["Se", "4e", 0.3069, 0.03, 0.8164], ["O", "4e", 0.0479, 0.1996, 0.9457], ["O", "4e", 0.1032, 0.1355, 0.756], ["O", "4e", 0.1763, 0.5974, 0.215], ["O", "4e", 0.2089, 0.5313, 0.5419], ["O", "4e", 0.3098, 0.6093, 0.8032], ["O", "4e", 0.3217, 0.6967, 0.0673], ["O", "4e", 0.3851, 0.1025, 0.7346], ["O", "4e", 0.4268, 0.1752, 0.1279]], "relaxed_in": "r²SCAN", "starting_structure": "a measured one from the Crystallography Open Database"}, "ground_state": {"method": "r²SCAN", "program": "dft", "energy_above_hull_meV_per_atom": 0, "magnetic_order": "none"}, "notes_on_the_results": {"notes": ["Every transition is moved up by 1.43 eV, which makes the least direct gap 3.86 eV, as in HSE06. That is also its band gap.", "The transition across r²SCAN's least direct gap, at a point near k = (0.2, 0.17, −0.56), is weak: its Kane energy 2|p|²/m is 0.03 eV, as a mean over polarisations. Several states lie at each end, and the Kane energy is summed over those at one end. No transition at that point up to 3.0 eV higher has a mean Kane energy of 1 eV.", "The polarisations' onsets lie close together: their spread, from where one reaches 1 per μm to where all do, is 0.02 eV.", "Up to 11 eV, the mean ε₂, smoothed by 0.1 eV, has peaks of 1.6 at 4.5 eV and 4.6 at 8.6 eV.", "With an empty 5f shell, the real absorption can begin far under HSE06's gap. UO₃'s begins about 1 eV under it (Wei et al., Chem. Sci. 16, 6744, 2025), and uranyl salts absorb from 2.5 eV (Skrodzki et al., Sci. Rep. 8, 11629, 2018), though our HSE06 gives UO₂F₂ a gap of 5.0 eV. If p, d or f levels of Tl and uranium form a band edge, spin–orbit coupling mixes them, which can brighten a weak or forbidden transition, though not one that parity forbids. r²SCAN misplaces the f levels of uranium, so the transitions from or to them are unreliable.", "Spin–orbit coupling, which is left out, narrows the least direct gap by 0.22 eV, and may move the onsets by as much.", "A uranyl group also absorbs light from about 2.5 eV (Skrodzki et al., 2018, Sci. Rep. 8, 11629), by an excitation within the group, which a band gap leaves out.", "The remaining notes are on the crystal's structure and ground state.", "The ground state's band edges weren't searched for again with spin–orbit coupling, so its gap with that may be too wide."]}, "run_times": {"this_property": ["HSE06 single point with band energies (52 atoms, 12 k-points, bands at 7 k-points): 10 min on 32 vCPUs (AMD EPYC).", "r²SCAN single point with independent-particle optics (52 atoms, 24 k-points, 438 bands, k·p interpolation between the k-points): 90 s on 16 vCPUs (AMD EPYC).", "r²SCAN single point with independent-particle optics (52 atoms, 24 k-points, 1 k-point for the optics, 125 empty bands): 57 s on 16 vCPUs (AMD EPYC).", "Together these used 6.2 vCPU-hours."]}}